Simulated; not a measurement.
{"formula": "Yb2Zr4O11", "space_group": "Cm", "property": "electric field gradients and quadrupole couplings", "method": {"name": "r²SCAN", "program": "dft", "known_error": "In our tests on 74 crystals, none a known magnet or with a U, 83 quadrupole couplings lay typically 10% from the measured ones, but small ones can be far off, and in four salts with nearly degenerate d orbitals Fe's Mössbauer splittings were mostly 1.6 to 3 times too large."}, "notes": ["The gradients are for atoms at rest. Vzz is the tensor's principal value of largest size. A coupling is the size of eQVzz/h, for the isotope's tabulated quadrupole moment Q (Stone, IAEA, INDC(NDS)-0833, 2021). A site's number counts its element's sites in the structure's order.", "Spin–orbit coupling is left out, which can move the gradients at and beside Yb. In our tests it moved some heavy elements' by next to nothing, and Bi's in Bi₂Se₃ by over half.", "The gradients are those of the magnetic state, whose order, uneven filling of the orbitals or slight distortion can give a site a gradient or an asymmetry that the structure's symmetry forbids. Where it makes a site's atoms differ, the largest is given. An NQR line leaves out the hyperfine field of that order, which would split it.", "The remaining notes are on the crystal's structure and ground state.", "r²SCAN binds trivalent Yb too weakly, by about 0.6 eV for each Yb atom beyond its usual error, and divalent YbCl₂ by 0.4, in our tests against measurement. It also puts Yb's filled 4f levels too high, which narrows the gap of a compound of divalent Yb or closes it.", "Beside the open 4f shell of trivalent Ce, Eu or Yb, the gap in r²SCAN usually opens at the 4f levels, and was 4 to 8 times too narrow in our tests on five oxides.", "With spin–orbit coupling a gap in r²SCAN is usually too narrow, so it needn't be nearer the real one than the gap without.", "r²SCAN can choose the wrong magnetic order, or give one to a crystal that really has none."], "caution": "The crystal's structure or ground state is in some doubt; see the notes after the results.", "values": {"sites": {"Yb": {"Vzz_1e21_V_per_m2": null}, "Zr1": {"Vzz_1e21_V_per_m2": 8.42, "asymmetry": 0.23, "isotope": "91Zr", "quadrupole_coupling_size_MHz": 35.8, "highest_NQR_line_MHz": 10.6}, "Zr2": {"Vzz_1e21_V_per_m2": -4.28, "asymmetry": 0.13, "isotope": "91Zr", "quadrupole_coupling_size_MHz": 18.2, "highest_NQR_line_MHz": 5.45}, "Zr3": {"Vzz_1e21_V_per_m2": 7.23, "asymmetry": 0.47, "isotope": "91Zr", "quadrupole_coupling_size_MHz": 30.8, "highest_NQR_line_MHz": 8.87}, "O1": {"Vzz_1e21_V_per_m2": -1.82, "asymmetry": 0.07, "Vzz_axis": "at 34° to its shortest bond (to Zr)", "isotope": "17O", "quadrupole_coupling_size_MHz": 1.13, "highest_NQR_line_MHz": 0.338}, "O2": {"Vzz_1e21_V_per_m2": 2.06, "asymmetry": 0.04, "Vzz_axis": "at 51° to its shortest bond (to Zr)", "isotope": "17O", "quadrupole_coupling_size_MHz": 1.27, "highest_NQR_line_MHz": 0.382}, "O3": {"Vzz_1e21_V_per_m2": 2.24, "asymmetry": 0.58, "Vzz_axis": "at 75° to its shortest bond (to Zr)", "isotope": "17O", "quadrupole_coupling_size_MHz": 1.39, "highest_NQR_line_MHz": 0.394}, "O4": {"Vzz_1e21_V_per_m2": -1.68, "asymmetry": 0.69, "Vzz_axis": "at 42° to its shortest bond (to Zr)", "isotope": "17O", "quadrupole_coupling_size_MHz": 1.04, "highest_NQR_line_MHz": 0.289}, "O5": {"Vzz_1e21_V_per_m2": 1.7, "asymmetry": 0.29, "Vzz_axis": "towards a neighbouring Yb", "isotope": "17O", "quadrupole_coupling_size_MHz": 1.05, "highest_NQR_line_MHz": 0.31}, "O6": {"Vzz_1e21_V_per_m2": 2.27, "asymmetry": 0.41, "Vzz_axis": "at 71° to its shortest bond (to Zr)", "isotope": "17O", "quadrupole_coupling_size_MHz": 1.4, "highest_NQR_line_MHz": 0.409}, "O7": {"Vzz_1e21_V_per_m2": 2.31, "asymmetry": 0.71, "Vzz_axis": "at 82° to its shortest bond (to Zr)", "isotope": "17O", "quadrupole_coupling_size_MHz": 1.43, "highest_NQR_line_MHz": 0.397}}}, "structure": {"cell": {"a": 6.331, "b": 10.894, "c": 6.29, "beta": 109.34}, "sites": [["Yb", "4b", 0, 0.163, 0], ["Zr", "2a", 0.0355, 0, 0.5031], ["Zr", "2a", 0.5006, 0, 0.9696], ["Zr", "4b", 0.4874, 0.1871, 0.4994], ["O", "2a", 0.1377, 0, 0.8552], ["O", "2a", 0.4079, 0, 0.6046], ["O", "2a", 0.8455, 0, 0.1423], ["O", "4b", 0.1193, 0.3198, 0.8568], ["O", "4b", 0.1341, 0.1635, 0.3832], ["O", "4b", 0.3393, 0.3547, 0.5729], ["O", "4b", 0.4196, 0.1412, 0.16]], "relaxed_in": "r²SCAN", "starting_structure": "a guess, made by putting other elements into another crystal's structure, and relaxing or resizing it with learned potentials"}, "ground_state": {"method": "r²SCAN", "program": "dft", "energy_above_hull_meV_per_atom": 0, "magnetic_order": "antiferromagnetic", "kind_of_order_is_decided_in_this_method": false}, "notes_on_the_results": {"notes": ["In 10²¹ V/m², Vzz comes out as −9.57 (asymmetry 0.34) at Yb. That isn't given as a value, since the f shell may be partly filled, and this calculation can't be relied on for which of its orbitals are filled.", "By Löwdin's projections, O3's p orbital along the axis of Vzz holds 1.66 electrons, and the two across it 1.68 each on average; O6's p orbital along the axis of Vzz holds 1.65 electrons, and the two across it 1.68 each on average; O7's p orbital along the axis of Vzz holds 1.65 electrons, and the two across it 1.67 each on average. These counts move charge from anions to cations, so they compare only between sites with like neighbours, and to about 0.03 electron. In our tests an imbalance of under 0.2 electron followed the gradient poorly.", "The remaining notes are on the crystal's structure and ground state.", "The magnetic order is undecided, since the lowest states are too close to rank with confidence.", "The gap depends on the order: in r²SCAN and on the same k-points, another state, with a net moment of 2.0 μB per formula unit, has a gap that is 0.15 eV narrower.", "The ground state's band edges weren't searched for again with spin–orbit coupling, so its gap with that may be too wide."]}, "run_times": {"this_property": ["r²SCAN single point with electric field gradients (34 atoms, 96 k-points, spin-polarised): 2.8 min on 16 vCPUs (Intel Xeon).", "r²SCAN single point (34 atoms, 96 k-points, spin-polarised): 3.5 min on 16 vCPUs (Intel Xeon).", "Together these used 1.7 vCPU-hours."]}}